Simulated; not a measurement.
{"material": "amorphous SiO₂/largely crystalline HfO₂ with an oxide layer of 75% Ga and 25% Al", "family": "dipole layers between amorphous silica and largely crystalline hafnia", "design": {"dopant": "Al", "codopant": "Ga", "share": 75}, "added_cations_1e14_per_cm2": {"Al": 1.81, "Ga": 5.44}, "method": "Learned potentials made this structure. NEP89 quenched the two films, and PET-MAD relaxed them, and then, with every mass set to 25 u, melted the middle of the stack at 5000 K, held it at 3200 K for 4.5 ps, cooled it to 1400 K in 9 ps and then to 100 K, and relaxed it. r²SCAN at 500 eV (PAW, Γ point, dipole correction) then relaxed it for up to 12 steps, towards 0.12 eV/Å. Atoms tagged 0 stayed where the potentials put them, and those tagged 2 moved as one body. The undoped stacks' and crystalline oxides' values were calculated beforehand in the DFT code, with the same PAW files. A threshold shift is the vacuum step of a blank, which is the same stack with a layer of HfO₂, less this stack's.", "check_against_measurements": "This method missed its check: for six elements, differences between mean shifts were 0.32 V off, where 0.25 was allowed and predicting no change gives 0.44. That supports a large change's direction, and not its size. The other quantities are unchecked. Measured with Al alone, in other stacks: +40 mV for each 10¹⁴/cm² (Suarez-Segovia et al., IEEE Electron Device Letters), and +0.12 V for 0.56 nm of its oxide (Zheng et al., IEEE Transactions on Electron Devices, 2022). No measured shift was compared for Ga.", "limits": "There is no silicon channel, gate metal or fixed charge, and the layer was put at the interface by hand. The potentials have no explicit long-range electrostatics. PET-MAD's energies favour large dipoles more than r²SCAN's do, so it probably exaggerates differences between layers. The slab's free faces can set its gap. The melt's height is fixed by an assumed volume for each oxide, which the added thickness mostly repeats.", "note": "This is one small glass. Its step scatters from glass to glass by 0.6 to 1.2 V, depending on the layer, so only the mean of many is a prediction. A state's shares are as the DFT code divides it among the atoms, and another division would give other shares.", "zero_of_the_shifts": "The blank only adds HfO₂ to HfO₂, which should shift nothing, yet its vacuum step lies 0.26 ± 0.05 V from that of the stack with no layer, for an unknown cause. So the zero of these shifts is unsure by about that much, and those from the blank were mostly more negative than the measured ones.", "threshold_shift_of_all_cells_V": {"mean": 0.098, "standard_error": 0.073, "cells": 128, "mean_from_the_stack_with_no_layer": 0.363}, "r2SCAN": {"vacuum_step_hafnia_less_silica_eV": -1.363, "slab_gap_eV": 4.164, "highest_filled_state_shares": {"O": 0.94, "Si": 0.0, "Hf": 0.04, "Ga": 0.02, "Al": 0.0}, "lowest_empty_state_shares": {"O": 0.59, "Si": 0.1, "Hf": 0.05, "Ga": 0.25, "Al": 0.01}, "threshold_shift_V": 0.087, "largest_force_left_eV_per_angstrom": 0.109, "dopants": {"Al": {"effective_coordination_number": 4.18, "oxygen_bond_angstrom": 1.815, "share_of_its_oxygens_on_Si": 0.33, "share_of_its_oxygens_on_Hf": 0.67}, "Ga": {"effective_coordination_number": 3.87, "oxygen_bond_angstrom": 1.879, "share_of_its_oxygens_on_Si": 0.43, "share_of_its_oxygens_on_Hf": 0.62}}, "Si_O_Si_bridges": 42, "oxygens_on_one_Si": 12, "O_O_bonds": 0}, "structure_from_the_learned_potentials": {"cell_angstrom": [10.5, 10.5, 29.0], "elements": "O O O O O O Si O Si Si Si O O O O O Si Si Si O O O O O O Si Si Si O O O Si O O O O Si O O O O Si O O O O Si Si O O Si Si O O Si O O O O O Si Si Si Si O O O Si O O O Si O O Hf O O Hf Hf Hf O O O Hf O O O O Hf O O O Hf O O Hf O O O O Hf O Hf O O Hf O O O O O O Hf Hf Hf O Hf Hf O O O Hf Hf O Hf O O O Hf O Hf O O O O O O O O Hf Hf O O Hf O Ga O O Ga Ga O O O Ga O Al O Ga Ga O O O O Al", "tags": "01000110010010111010110110011101111010000110111101110000110000011010101022221112112112212212212122211122122221112211111112221112121121212122221111111111111111111111", "positions_angstrom": [[2.609, 7.785, 8.432], [6.903, 2.784, 14.251], [5.663, 5.964, 8.648], [4.306, 8.141, 6.483], [8.296, 1.01, 6.32], [7.797, 7.926, 12.128], [0.313, 0.534, 14.822], [8.242, 5.737, 7.643], [5.286, 4.387, 8.582], [9.933, 4.217, 11.793], [10.488, 8.053, 6.597], [6.395, 3.799, 7.573], [3.516, 3.134, 11.89], [2.153, 3.563, 5.863], [6.994, 5.15, 12.399], [1.234, 9.727, 9.629], [2.391, 4.307, 11.664], [8.825, 5.439, 6.157], [1.283, 8.142, 9.3], [3.838, 4.085, 7.92], [4.733, 1.204, 10.303], [5.238, 3.82, 10.049], [0.274, 1.742, 6.153], [8.756, 3.168, 12.431], [5.602, 9.032, 12.757], [6.728, 1.001, 6.65], [0.624, 3.317, 6.397], [3.269, 1.094, 14.967], [7.677, 6.566, 10.014], [9.67, 0.384, 10.88], [6.477, 1.127, 8.278], [5.723, 0.229, 9.432], [0.927, 4.047, 12.419], [6.698, 9.885, 10.453], [6.167, 2.58, 11.951], [6.797, 8.0, 7.667], [0.847, 3.361, 9.472], [1.538, 8.068, 6.079], [9.853, 0.628, 8.348], [2.889, 5.972, 6.408], [6.051, 10.086, 6.226], [2.028, 7.185, 12.179], [1.184, 1.81, 9.767], [4.785, 4.361, 5.503], [1.94, 0.01, 14.85], [2.035, 4.266, 10.08], [4.826, 2.643, 11.05], [0.233, 0.486, 9.691], [9.567, 6.902, 5.859], [9.969, 3.747, 10.253], [6.939, 9.338, 11.982], [7.904, 6.372, 11.609], [9.976, 4.324, 5.828], [4.895, 9.647, 8.548], [7.15, 6.618, 8.46], [6.222, 2.207, 5.666], [2.919, 5.777, 12.062], [1.258, 7.35, 10.72], [7.487, 4.775, 5.394], [0.604, 3.731, 7.952], [3.409, 4.463, 6.386], [5.507, 8.925, 7.229], [6.265, 3.812, 5.952], [7.137, 3.546, 12.827], [2.906, 8.493, 12.458], [0.049, 7.833, 8.249], [1.024, 6.916, 13.42], [2.859, 7.511, 6.848], [9.372, 5.725, 11.917], [9.984, 9.557, 6.248], [7.578, 0.194, 12.791], [9.77, 0.587, 6.741], [8.908, 3.697, 21.592], [1.915, 8.948, 21.599], [7.158, 10.362, 22.077], [3.658, 1.302, 23.606], [0.134, 4.79, 19.78], [5.625, 8.859, 16.404], [1.917, 3.296, 19.511], [5.41, 2.449, 23.18], [9.274, 7.261, 18.416], [0.178, 1.546, 16.113], [3.663, 8.993, 23.557], [9.228, 8.615, 16.308], [2.023, 4.411, 17.806], [1.911, 6.226, 21.789], [7.161, 6.553, 23.601], [6.83, 7.692, 19.467], [7.16, 5.112, 22.076], [1.91, 3.698, 21.595], [0.564, 9.372, 16.995], [5.413, 3.695, 21.593], [3.659, 10.361, 22.08], [7.172, 4.97, 19.907], [8.91, 8.946, 21.595], [10.466, 0.763, 18.103], [0.161, 6.552, 23.604], [5.408, 0.975, 21.792], [7.16, 1.303, 23.602], [0.146, 2.224, 19.606], [0.094, 5.742, 17.78], [2.895, 9.437, 17.795], [8.909, 2.45, 23.177], [3.661, 3.744, 23.551], [5.089, 7.08, 17.337], [1.912, 7.697, 23.181], [1.91, 0.976, 21.791], [0.159, 1.304, 23.604], [3.662, 6.551, 23.602], [3.697, 2.318, 19.678], [5.387, 4.809, 18.018], [3.582, 4.856, 19.921], [0.16, 10.363, 22.08], [3.66, 5.112, 22.075], [8.655, 8.748, 19.541], [10.139, 6.891, 16.021], [6.981, 6.171, 18.117], [3.548, 6.07, 18.214], [7.206, 10.186, 20.004], [1.574, 6.922, 18.744], [3.894, 7.571, 19.608], [5.411, 7.698, 23.177], [1.91, 2.449, 23.179], [0.159, 8.994, 23.555], [3.901, 0.774, 18.276], [5.487, 9.729, 18.185], [5.644, 1.852, 18.14], [8.91, 0.973, 21.789], [2.109, 8.678, 19.483], [5.408, 8.946, 21.592], [5.456, 3.449, 19.506], [3.968, 8.754, 15.152], [5.411, 6.224, 21.787], [0.515, 4.561, 15.845], [7.157, 8.995, 23.552], [7.363, 7.71, 16.521], [7.16, 3.746, 23.553], [2.677, 2.582, 14.99], [0.157, 3.745, 23.55], [0.16, 5.113, 22.077], [8.911, 7.698, 23.18], [8.911, 6.225, 21.789], [0.195, 9.821, 19.767], [8.875, 3.496, 19.446], [4.308, 0.649, 13.735], [1.499, 3.058, 16.309], [1.95, 1.739, 17.899], [8.746, 1.883, 18.072], [6.346, 0.993, 14.191], [2.26, 8.755, 16.199], [8.726, 4.808, 17.838], [7.196, 2.448, 19.982], [6.673, 10.264, 15.439], [1.064, 6.144, 15.034], [2.33, 6.855, 16.244], [5.296, 8.739, 19.728], [0.085, 1.383, 13.481], [7.201, 1.018, 18.688], [9.186, 1.086, 12.428], [8.71, 9.911, 17.881], [9.744, 9.822, 14.796], [4.101, 0.752, 16.273], [3.712, 10.08, 20.023], [4.063, 9.281, 13.451]]}, "structure_after_r2SCAN": {"cell_angstrom": [10.5, 10.5, 29.0], "elements": "O O O O O O Si O Si Si Si O O O O O Si Si Si O O O O O O Si Si Si O O O Si O O O O Si O O O O Si O O O O Si Si O O Si Si O O Si O O O O O Si Si Si Si O O O Si O O O Si O O Hf O O Hf Hf Hf O O O Hf O O O O Hf O O O Hf O O Hf O O O O Hf O Hf O O Hf O O O O O O Hf Hf Hf O Hf Hf O O O Hf Hf O Hf O O O Hf O Hf O O O O O O O O Hf Hf O O Hf O Ga O O Ga Ga O O O Ga O Al O Ga Ga O O O O Al", "tags": "01000110010010111010110110011101111010000110111101110000110000011010101022221112112112212212212122211122122221112211111112221112121121212122221111111111111111111111", "positions_angstrom": [[2.609, 7.785, 8.432], [6.95, 2.994, 14.25], [5.663, 5.964, 8.648], [4.306, 8.141, 6.483], [8.296, 1.01, 6.32], [7.826, 8.033, 12.114], [0.453, 0.911, 14.751], [8.242, 5.737, 7.643], [5.286, 4.387, 8.582], [9.968, 4.336, 11.778], [10.488, 8.053, 6.597], [6.395, 3.799, 7.573], [3.536, 3.221, 11.879], [2.153, 3.563, 5.863], [7.017, 5.276, 12.373], [1.278, 9.779, 9.55], [2.435, 4.423, 11.639], [8.825, 5.439, 6.157], [1.291, 8.189, 9.276], [3.838, 4.085, 7.92], [4.761, 1.227, 10.34], [5.265, 3.823, 10.043], [0.274, 1.742, 6.153], [8.785, 3.297, 12.403], [5.689, 9.223, 12.829], [6.728, 1.001, 6.65], [0.624, 3.317, 6.397], [3.414, 1.453, 14.888], [7.684, 6.643, 10.0], [9.757, 0.403, 10.898], [6.477, 1.127, 8.278], [5.718, 0.244, 9.433], [0.97, 4.217, 12.394], [6.715, 9.93, 10.444], [6.201, 2.672, 11.97], [6.797, 8.0, 7.667], [0.88, 3.412, 9.476], [1.538, 8.068, 6.079], [9.853, 0.628, 8.348], [2.889, 5.972, 6.408], [6.051, 10.086, 6.226], [2.127, 7.319, 12.14], [1.207, 1.857, 9.754], [4.785, 4.361, 5.503], [2.074, 0.389, 14.81], [2.07, 4.334, 10.057], [4.849, 2.679, 11.076], [0.269, 0.527, 9.67], [9.567, 6.902, 5.859], [10.012, 3.821, 10.254], [7.001, 9.463, 11.986], [7.93, 6.482, 11.591], [9.976, 4.324, 5.828], [4.895, 9.647, 8.548], [7.15, 6.618, 8.46], [6.222, 2.207, 5.666], [2.991, 5.896, 12.006], [1.304, 7.455, 10.717], [7.487, 4.775, 5.394], [0.604, 3.731, 7.952], [3.409, 4.463, 6.386], [5.507, 8.925, 7.229], [6.265, 3.812, 5.952], [7.18, 3.685, 12.804], [3.025, 8.618, 12.437], [0.049, 7.833, 8.249], [1.097, 7.089, 13.356], [2.859, 7.511, 6.848], [9.404, 5.844, 11.877], [9.984, 9.557, 6.248], [7.664, 0.336, 12.736], [9.77, 0.587, 6.741], [9.096, 4.26, 21.574], [2.103, 9.511, 21.581], [7.346, 10.924, 22.06], [3.846, 1.865, 23.588], [0.316, 5.338, 19.764], [5.718, 9.28, 16.392], [2.092, 3.851, 19.488], [5.598, 3.012, 23.162], [9.5, 7.832, 18.406], [0.306, 1.956, 16.009], [3.851, 9.556, 23.539], [9.323, 9.081, 16.294], [2.24, 4.995, 17.837], [2.099, 6.789, 21.772], [7.349, 7.115, 23.584], [7.004, 8.229, 19.438], [7.347, 5.674, 22.058], [2.098, 4.261, 21.577], [0.658, 9.843, 16.936], [5.601, 4.258, 21.575], [3.847, 10.924, 22.063], [7.366, 5.505, 19.909], [9.097, 9.509, 21.578], [10.621, 1.278, 18.046], [0.349, 7.115, 23.586], [5.596, 1.537, 21.774], [7.348, 1.866, 23.584], [0.345, 2.762, 19.544], [0.303, 6.298, 17.781], [2.99, 9.988, 17.772], [9.097, 3.012, 23.159], [3.849, 4.307, 23.533], [5.202, 7.534, 17.307], [2.1, 8.26, 23.164], [2.098, 1.539, 21.773], [0.347, 1.867, 23.586], [3.85, 7.113, 23.584], [3.851, 2.837, 19.607], [5.578, 5.297, 18.035], [3.785, 5.379, 19.936], [0.348, 10.926, 22.062], [3.848, 5.674, 22.058], [8.822, 9.287, 19.524], [10.2, 7.33, 15.974], [7.146, 6.663, 18.116], [3.698, 6.576, 18.252], [7.362, 10.728, 19.98], [1.753, 7.473, 18.78], [4.076, 8.12, 19.605], [5.599, 8.261, 23.16], [2.098, 3.012, 23.162], [0.347, 9.557, 23.537], [4.075, 1.285, 18.212], [5.614, 10.204, 18.142], [5.822, 2.338, 18.118], [9.098, 1.536, 21.771], [2.296, 9.222, 19.496], [5.596, 9.509, 21.575], [5.627, 3.946, 19.506], [4.036, 9.123, 15.163], [5.599, 6.786, 21.769], [0.692, 4.967, 15.898], [7.345, 9.558, 23.534], [7.489, 8.154, 16.568], [7.348, 4.308, 23.536], [2.819, 2.944, 14.887], [0.345, 4.308, 23.533], [0.348, 5.676, 22.059], [9.098, 8.261, 23.163], [9.099, 6.788, 21.772], [0.376, 10.379, 19.724], [9.063, 4.039, 19.429], [4.416, 0.91, 13.66], [1.666, 3.45, 16.231], [2.112, 2.306, 17.78], [8.935, 2.423, 18.04], [6.421, 1.208, 14.12], [2.343, 9.205, 16.221], [8.909, 5.362, 17.848], [7.384, 2.978, 19.95], [6.887, 10.546, 15.385], [1.128, 6.552, 15.04], [2.337, 7.317, 16.28], [5.484, 9.277, 19.721], [0.234, 1.667, 13.351], [7.4, 1.542, 18.647], [9.299, 1.176, 12.42], [8.843, 10.445, 17.854], [9.872, 10.204, 14.714], [4.296, 1.175, 16.187], [3.896, 10.637, 19.991], [4.12, 9.504, 13.432]]}, "run_times": ["melt and quench of 2 cells with the learned potential PET-MAD, 64 runs (164 atoms): 2,758 to 4,999 s each on 4 vCPUs (AMD EPYC, Intel Xeon).", "r²SCAN relaxation, 128 runs (164 atoms): 114 to 558 s each on 16 vCPUs (AMD EPYC, Intel Xeon).", "HSE06 single point, 4 runs (164 atoms): 427 to 525 s each on 16 vCPUs (AMD EPYC)."]}